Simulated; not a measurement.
{"formula": "La3Rh3Bi4", "space_group": "I-43d", "property": "optical response and colour of a metal", "method": {"name": "r²SCAN+rVV10", "program": "dft", "known_error": "In our tests on 21 metals, its reflectance near 633 nm missed the measured one by 4 percentage points in the median, but by 19 to 28 in copper, TiN and AuAl₂, and in an earlier test by 38 in VN."}, "notes": ["The spectrum is that of independent particles, without local fields or spin–orbit coupling. The free electrons' damping isn't calculated, but taken as 0.1 eV. The transitions between bands are smeared by 0.1 eV, and their lifetimes, which would smooth peaks and dips, are left out.", "A reflectance is a flat surface's at normal incidence, and the colour is that of its mirror reflection in daylight. They and ε are means over polarisations. The film is free-standing and has that mean ε, and the sunlight is AM1.5G. The sphere is far smaller than the wavelength, and a value for a range is a mean over photon energy. The dip is the lowest clear local minimum from 390 to 750 nm, and its place is only rough.", "r²SCAN+rVV10 misplaces the f levels of La, so the transitions from or to them are unreliable.", "The lowest plasmon is taken as the first energy at which ε₁ rises through zero with an ε₂ under 2, or under 5 if that zero is sharp. The strongest peak of energy loss can lie far higher. Over 8 eV ε₁ often grazes zero, so the plasmon can be many eV wide, and another zero could have counted. Its energy hasn't been tested against measurement."], "values": {"unscreened_plasma_energy_of_free_electrons_eV": 1.08, "lowest_plasmon_eV": 13.0, "interband_onset_eV": null, "reflectance_percent": {"450 nm": 43, "550 nm": 41, "633 nm": 35, "650 nm": 35}, "permittivity_at_633_nm": {"ε1": 4.7, "ε2": 9.5}, "dip_in_reflectance": {"wavelength_nm": 650, "reflectance_percent": 35}, "interband_ε2": {"0.5 eV": 88, "0.75 eV": 55, "1 eV": 21, "1.25 eV": 23, "1.5 eV": 19, "2 eV": 10, "3 eV": 14, "5 eV": 10}, "colour_CIELAB": {"L*": 70, "a*": -2, "b*": -3, "C*": 3}, "sunlight_absorbed_by_an_opaque_piece_percent": 49, "daylight_through_a_10_nm_film_percent": 35, "absorption_of_a_small_sphere_in_water_um2_per_um3": {"400 to 700 nm": 15, "700 to 1350 nm": 7.5}, "mean_interband_ε2_from_800_to_2500_nm": 36}, "structure": {"cell": {"a": 10.079}, "sites": [["La", "12a", 0.375, 0, 0.25], ["Rh", "12b", 0.875, 0, 0.25], ["Bi", "16c", 0.0791, 0.0791, 0.0791]], "relaxed_in": "r²SCAN+rVV10", "starting_structure": "a calculated one from the Alexandria database"}, "ground_state": {"method": "r²SCAN+rVV10", "program": "dft", "energy_above_hull_meV_per_atom": 22, "magnetic_order": "none"}, "notes_on_the_results": {"notes": ["The mean ε₁ first rises through zero at 1.05 eV, but with an ε₂ of 23 that is too damped to count as a plasmon. The lowest zero that is sharp, or has little loss, is the plasmon at 13.00 eV.", "Up to 8 eV, the mean ε₂ of the transitions between bands has a local peak of 14 at 2.8 eV. It is already over 1 at 0.3 eV, the lowest energy that is looked at, so no onset is given. A clear window, in which it stays under 1 just above the plasmon, is looked for only where the plasmon lies under 5 eV.", "Between 0.5 and 5 eV, a small sphere of it in water absorbs with its most prominent peak at 1.83 eV, where its cross-section for each volume is 18 μm² per μm³ and ε is −0.10 + 9.5i. By 5 eV that cross-section has risen further, to 52. The sphere's plasmon needs ε₁ near −3.5 and a small ε₂."]}, "run_times": {"this_property": ["r²SCAN+rVV10 single point with independent-particle optics (20 atoms, 5×5×5 k-mesh, 388 bands, k·p interpolation between the k-points): 6.0 min on 4 vCPUs (Intel Xeon)."]}}